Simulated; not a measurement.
{"material": "amorphous SiO₂/largely crystalline HfO₂ with an oxide layer of 50% Ce and 50% Zr", "family": "dipole layers between amorphous silica and largely crystalline hafnia", "design": {"dopant": "Ce", "codopant": "Zr", "share": 50}, "added_cations_1e14_per_cm2": {"Ce": 3.63, "Zr": 3.63}, "method": "Learned potentials made this structure. NEP89 quenched the two films, and PET-MAD relaxed them, and then, with every mass set to 25 u, melted the middle of the stack at 5000 K, held it at 3200 K for 4.5 ps, cooled it to 1400 K in 9 ps and then to 100 K, and relaxed it. r²SCAN at 500 eV (PAW, Γ point, dipole correction) then relaxed it for up to 12 steps, towards 0.12 eV/Å. Atoms tagged 0 stayed where the potentials put them, and those tagged 2 moved as one body. The undoped stacks' and crystalline oxides' values were calculated beforehand in the DFT code, with the same PAW files. A threshold shift is the vacuum step of a blank, which is the same stack with a layer of HfO₂, less this stack's.", "check_against_measurements": "This method missed its check: for six elements, differences between mean shifts were 0.32 V off, where 0.25 was allowed and predicting no change gives 0.44. That supports a large change's direction, and not its size. The other quantities are unchecked. No measured shift was compared for Ce. No measured shift was compared for Zr.", "limits": "There is no silicon channel, gate metal or fixed charge, and the layer was put at the interface by hand. The potentials have no explicit long-range electrostatics. PET-MAD's energies favour large dipoles more than r²SCAN's do, so it probably exaggerates differences between layers. The slab's free faces can set its gap. The melt's height is fixed by an assumed volume for each oxide, which the added thickness mostly repeats.", "note": "This is one small glass. Its step scatters from glass to glass by 0.6 to 1.2 V, depending on the layer, so only the mean of many is a prediction. A state's shares are as the DFT code divides it among the atoms, and another division would give other shares.", "zero_of_the_shifts": "The blank only adds HfO₂ to HfO₂, which should shift nothing, yet its vacuum step lies 0.26 ± 0.05 V from that of the stack with no layer, for an unknown cause. So the zero of these shifts is unsure by about that much, and those from the blank were mostly more negative than the measured ones.", "threshold_shift_of_all_cells_V": {"mean": -0.404, "standard_error": 0.06, "cells": 124, "mean_from_the_stack_with_no_layer": -0.144}, "r2SCAN": {"vacuum_step_hafnia_less_silica_eV": -0.463, "slab_gap_eV": 0.905, "highest_filled_state_shares": {"Si": 0.0, "O": 0.96, "Hf": 0.04, "Ce": 0.0, "Zr": 0.0}, "lowest_empty_state_shares": {"Si": 0.0, "O": 0.03, "Hf": 0.0, "Ce": 0.96, "Zr": 0.0}, "threshold_shift_V": -1.316, "largest_force_left_eV_per_angstrom": 0.1, "dopants": {"Ce": {"effective_coordination_number": 4.71, "oxygen_bond_angstrom": 2.231, "share_of_its_oxygens_on_Si": 0.35, "share_of_its_oxygens_on_Hf": 0.75}, "Zr": {"effective_coordination_number": 5.25, "oxygen_bond_angstrom": 2.093, "share_of_its_oxygens_on_Si": 0.14, "share_of_its_oxygens_on_Hf": 0.81}}, "Si_O_Si_bridges": 42, "oxygens_on_one_Si": 12, "O_O_bonds": 0}, "structure_from_the_learned_potentials": {"cell_angstrom": [10.5, 10.5, 29.0], "elements": "Si O O Si O O O O O O O O O O Si O O O O Si O Si O Si O O O Si O O Si O Si Si O O O O O Si O O Si Si Si Si Si O O O O O O Si Si O O O Si Si Si Si O O O O O O Si Si O O O O O Hf O O Hf Hf O O O Hf Hf O Hf O Hf O O Hf O O O O O O O O O O Hf Hf O Hf O Hf Hf Hf O O Hf O O O O O O O O Hf O O O O O O Hf O O Hf O Hf Hf O Hf O Hf Hf Hf O O O Ce O Ce Zr O O O O O O O O O Zr Ce O Ce O Zr O O O O Zr", "tags": "011000001100101101111111010100100110011011101011111001101100001100000110122221121212221222111222221221211121111121112211121121211222111122212122111111111111111111111111", "positions_angstrom": [[5.218, 5.362, 7.966], [1.138, 5.842, 11.463], [8.335, 3.554, 9.404], [4.324, 3.213, 6.077], [1.137, 1.319, 5.892], [6.629, 0.207, 6.095], [0.399, 10.289, 8.047], [4.559, 6.758, 7.407], [2.078, 5.717, 9.016], [9.894, 8.728, 14.692], [2.836, 3.386, 5.435], [2.194, 7.564, 6.622], [0.844, 8.08, 9.827], [7.838, 1.337, 8.212], [1.878, 4.036, 9.025], [9.218, 5.982, 9.971], [4.456, 1.588, 6.205], [9.095, 9.283, 9.765], [7.193, 7.104, 11.178], [10.353, 8.453, 13.167], [5.15, 5.291, 9.584], [4.382, 9.85, 9.414], [3.527, 0.255, 10.466], [6.088, 2.204, 11.865], [0.028, 6.51, 5.474], [9.495, 7.298, 12.384], [10.154, 7.907, 7.628], [8.624, 6.326, 11.428], [5.563, 3.87, 5.201], [4.366, 4.037, 7.499], [1.371, 2.005, 13.868], [4.326, 9.26, 6.254], [7.028, 4.199, 5.902], [9.471, 4.665, 9.058], [10.153, 9.775, 12.202], [3.38, 8.829, 8.619], [7.637, 2.713, 6.111], [5.549, 9.016, 10.179], [8.726, 7.368, 19.532], [1.472, 2.885, 6.171], [2.993, 7.606, 10.941], [7.537, 9.687, 11.782], [6.438, 8.544, 11.422], [0.607, 7.782, 6.304], [1.748, 6.796, 10.273], [0.201, 0.11, 6.425], [8.967, 10.146, 11.142], [8.182, 5.0, 12.226], [8.331, 3.062, 15.659], [4.926, 1.244, 12.416], [3.256, 9.797, 12.95], [1.792, 2.91, 7.763], [9.182, 0.542, 6.114], [4.279, 4.516, 10.75], [7.971, 1.992, 9.657], [9.522, 5.233, 7.524], [7.346, 2.316, 12.831], [3.074, 3.62, 10.084], [10.381, 8.952, 8.86], [7.81, 1.194, 6.61], [5.103, 0.162, 6.647], [3.623, 8.076, 7.193], [0.336, 3.919, 9.521], [9.015, 1.196, 10.649], [5.194, 0.178, 8.254], [0.514, 9.245, 5.59], [6.644, 5.122, 7.197], [0.252, 3.848, 5.698], [9.777, 5.136, 5.936], [3.466, 0.622, 12.076], [3.863, 5.476, 11.983], [8.309, 4.967, 5.215], [4.09, 6.49, 14.277], [5.33, 8.517, 21.975], [5.331, 5.798, 21.79], [1.834, 7.053, 23.372], [1.832, 5.799, 21.79], [7.105, 4.169, 20.207], [10.122, 8.336, 18.627], [5.328, 1.797, 23.364], [4.881, 2.485, 18.678], [3.578, 0.504, 23.728], [9.506, 5.241, 14.645], [7.079, 9.635, 22.261], [0.08, 4.39, 22.278], [1.828, 3.272, 21.982], [3.323, 3.018, 16.654], [7.077, 2.944, 23.798], [8.827, 1.797, 23.366], [8.83, 3.276, 21.985], [1.335, 7.743, 13.481], [4.498, 6.735, 16.267], [10.1, 2.045, 19.839], [7.079, 8.199, 23.794], [1.824, 0.549, 21.777], [8.834, 5.803, 21.796], [8.827, 0.55, 21.777], [1.832, 8.519, 21.974], [10.413, 9.636, 20.092], [0.078, 2.944, 23.799], [5.328, 0.546, 21.776], [0.08, 4.777, 20.09], [3.58, 4.387, 22.271], [0.039, 3.207, 18.378], [6.342, 6.295, 19.169], [5.432, 4.417, 18.994], [3.582, 8.201, 23.793], [2.01, 5.56, 19.535], [8.566, 5.481, 19.683], [8.642, 3.544, 13.762], [8.846, 9.788, 17.912], [5.094, 9.034, 15.519], [5.331, 7.051, 23.373], [3.664, 4.518, 20.127], [4.2, 9.77, 19.703], [1.881, 3.916, 18.125], [7.077, 0.503, 23.733], [3.583, 5.756, 23.745], [6.528, 1.806, 10.357], [7.867, 0.389, 15.768], [0.15, 3.023, 13.336], [3.581, 9.636, 22.257], [7.046, 9.893, 20.169], [6.568, 6.725, 15.851], [7.081, 5.756, 23.751], [2.265, 2.993, 14.848], [8.831, 8.522, 21.983], [7.42, 1.631, 18.752], [8.873, 0.522, 19.653], [5.33, 3.271, 21.979], [0.088, 5.756, 23.754], [1.827, 1.797, 23.365], [4.166, 5.012, 17.255], [5.591, 0.758, 19.531], [8.117, 5.312, 16.214], [9.258, 7.108, 16.752], [0.082, 9.637, 22.259], [0.075, 0.502, 23.734], [8.833, 7.054, 23.379], [3.395, 7.869, 12.824], [7.08, 4.39, 22.276], [0.694, 0.758, 14.588], [3.578, 2.945, 23.794], [0.085, 8.2, 23.792], [5.938, 5.734, 13.155], [0.724, 9.263, 16.978], [3.53, 9.76, 17.178], [9.941, 0.142, 16.07], [1.574, 5.664, 15.388], [2.281, 1.646, 12.536], [5.066, 8.062, 17.786], [6.728, 4.155, 17.368], [2.793, 1.172, 17.138], [10.29, 1.72, 17.126], [1.0, 6.844, 18.23], [6.858, 4.601, 14.464], [5.682, 0.164, 17.545], [6.776, 2.146, 16.774], [6.893, 9.028, 16.456], [5.404, 3.687, 11.633], [1.243, 5.139, 13.506], [2.792, 7.854, 16.297], [5.107, 7.742, 19.806], [9.194, 4.651, 17.908], [3.336, 7.09, 19.743], [5.471, 8.085, 12.639], [5.037, 2.474, 15.88], [0.683, 7.378, 16.024]]}, "structure_after_r2SCAN": {"cell_angstrom": [10.5, 10.5, 29.0], "elements": "Si O O Si O O O O O O O O O O Si O O O O Si O Si O Si O O O Si O O Si O Si Si O O O O O Si O O Si Si Si Si Si O O O O O O Si Si O O O Si Si Si Si O O O O O O Si Si O O O O O Hf O O Hf Hf O O O Hf Hf O Hf O Hf O O Hf O O O O O O O O O O Hf Hf O Hf O Hf Hf Hf O O Hf O O O O O O O O Hf O O O O O O Hf O O Hf O Hf Hf O Hf O Hf Hf Hf O O O Ce O Ce Zr O O O O O O O O O Zr Ce O Ce O Zr O O O O Zr", "tags": "011000001100101101111111010100100110011011101011111001101100001100000110122221121212221222111222221221211121111121112211121121211222111122212122111111111111111111111111", "positions_angstrom": [[5.218, 5.362, 7.966], [1.099, 5.886, 11.464], [8.298, 3.588, 9.389], [4.324, 3.213, 6.077], [1.137, 1.319, 5.892], [6.629, 0.207, 6.095], [0.399, 10.289, 8.047], [4.559, 6.758, 7.407], [2.069, 5.73, 9.032], [9.759, 8.871, 14.568], [2.836, 3.386, 5.435], [2.194, 7.564, 6.622], [0.828, 8.091, 9.831], [7.838, 1.337, 8.212], [1.847, 4.047, 9.021], [9.19, 6.031, 9.918], [4.456, 1.588, 6.205], [9.061, 9.303, 9.712], [7.137, 7.16, 11.123], [10.275, 8.524, 13.085], [5.163, 5.274, 9.577], [4.355, 9.876, 9.395], [3.473, 0.296, 10.4], [6.029, 2.201, 11.824], [0.028, 6.51, 5.474], [9.422, 7.36, 12.315], [10.154, 7.907, 7.628], [8.569, 6.379, 11.357], [5.563, 3.87, 5.201], [4.366, 4.037, 7.499], [1.31, 2.086, 13.703], [4.326, 9.26, 6.254], [7.028, 4.199, 5.902], [9.449, 4.684, 9.054], [10.162, 9.818, 12.086], [3.38, 8.829, 8.619], [7.637, 2.713, 6.111], [5.522, 9.067, 10.164], [8.635, 7.535, 19.266], [1.472, 2.885, 6.171], [2.952, 7.664, 10.965], [7.524, 9.721, 11.763], [6.4, 8.602, 11.401], [0.607, 7.782, 6.304], [1.737, 6.817, 10.292], [0.201, 0.11, 6.425], [8.937, 10.18, 11.077], [8.12, 5.032, 12.106], [8.277, 3.204, 15.521], [4.885, 1.219, 12.36], [3.129, 9.882, 12.901], [1.792, 2.91, 7.763], [9.182, 0.542, 6.114], [4.248, 4.504, 10.707], [7.934, 2.027, 9.636], [9.522, 5.233, 7.524], [7.284, 2.318, 12.788], [3.05, 3.609, 10.057], [10.381, 8.952, 8.86], [7.81, 1.194, 6.61], [5.103, 0.162, 6.647], [3.623, 8.076, 7.193], [0.309, 3.929, 9.518], [8.978, 1.237, 10.624], [5.194, 0.178, 8.254], [0.514, 9.245, 5.59], [6.644, 5.122, 7.197], [0.252, 3.848, 5.698], [9.777, 5.136, 5.936], [3.399, 0.675, 11.998], [3.846, 5.516, 11.894], [8.309, 4.967, 5.215], [4.067, 6.524, 14.172], [5.224, 8.696, 21.732], [5.226, 5.977, 21.548], [1.728, 7.232, 23.129], [1.727, 5.978, 21.548], [7.022, 4.336, 19.968], [10.047, 8.499, 18.407], [5.222, 1.976, 23.121], [4.808, 2.675, 18.367], [3.473, 0.683, 23.486], [9.527, 5.299, 14.447], [6.974, 9.814, 22.018], [-0.025, 4.569, 22.035], [1.722, 3.452, 21.739], [3.261, 3.199, 16.498], [6.971, 3.124, 23.555], [8.721, 1.976, 23.123], [8.724, 3.455, 21.742], [1.24, 7.816, 13.48], [4.488, 6.896, 16.137], [9.992, 2.2, 19.607], [6.973, 8.378, 23.551], [1.718, 0.728, 21.534], [8.728, 5.983, 21.554], [8.721, 0.73, 21.534], [1.726, 8.698, 21.731], [10.312, 9.803, 19.858], [-0.028, 3.123, 23.557], [5.223, 0.726, 21.533], [-0.006, 4.945, 19.854], [3.474, 4.566, 22.028], [-0.034, 3.37, 18.167], [6.263, 6.473, 18.948], [5.35, 4.607, 18.798], [3.476, 8.38, 23.55], [1.936, 5.726, 19.326], [8.488, 5.653, 19.471], [8.572, 3.592, 13.627], [8.783, 9.952, 17.657], [4.971, 9.166, 15.296], [5.225, 7.23, 23.13], [3.573, 4.666, 19.898], [4.085, 9.965, 19.445], [1.81, 4.07, 17.929], [6.971, 0.682, 23.49], [3.478, 5.935, 23.502], [6.481, 1.838, 10.312], [7.782, 0.588, 15.559], [0.06, 3.068, 13.173], [3.475, 9.815, 22.014], [6.919, 10.047, 19.908], [6.534, 6.895, 15.671], [6.975, 5.935, 23.508], [2.155, 3.136, 14.663], [8.725, 8.701, 21.74], [7.312, 1.791, 18.535], [8.779, 0.686, 19.423], [5.225, 3.451, 21.736], [-0.018, 5.936, 23.511], [1.721, 1.976, 23.122], [4.096, 5.192, 17.097], [5.488, 0.935, 19.301], [8.076, 5.477, 16.037], [9.262, 7.203, 16.542], [-0.024, 9.817, 22.016], [-0.03, 0.682, 23.491], [8.727, 7.233, 23.136], [3.328, 7.966, 12.841], [6.974, 4.569, 22.033], [0.682, 0.82, 14.418], [3.472, 3.124, 23.551], [-0.021, 8.379, 23.55], [5.846, 5.784, 13.01], [0.699, 9.443, 16.789], [3.394, 9.913, 17.017], [9.86, 0.306, 15.89], [1.536, 5.776, 15.367], [2.248, 1.755, 12.391], [5.031, 8.266, 17.59], [6.644, 4.356, 17.15], [2.725, 1.35, 16.919], [10.261, 1.91, 16.877], [0.973, 7.055, 18.053], [6.866, 4.749, 14.331], [5.553, 0.366, 17.301], [6.65, 2.345, 16.58], [6.784, 9.253, 16.224], [5.339, 3.678, 11.622], [1.126, 5.139, 13.525], [2.766, 7.995, 16.092], [5.058, 7.925, 19.614], [9.107, 4.792, 17.708], [3.304, 7.247, 19.516], [5.414, 8.149, 12.6], [4.945, 2.707, 15.624], [0.674, 7.559, 15.848]]}, "run_times": ["melt and quench of 2 cells with the learned potential PET-MAD, 64 runs (168 atoms): 3,961 to 6,236 s each on 4 vCPUs (AMD EPYC, Intel Xeon).", "r²SCAN relaxation, 126 runs (168 atoms): 419 to 7,261 s each on 16 vCPUs (AMD EPYC, Intel Xeon).", "HSE06 single point, 4 runs (168 atoms): 572 to 2,660 s each on 16 vCPUs (AMD EPYC, Intel Xeon).", "r²SCAN relaxation, with no result as it passed its time limit: 21,604 s on 16 vCPUs (AMD EPYC)."]}